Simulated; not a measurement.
{"formula": "CuMnSnSe4", "space_group": "Imma", "property": "orbital make-up of the electronic states", "method": {"name": "r²SCAN, with Löwdin's projections of the states", "program": "our DFT code", "known_error": "In our tests on 61 crystals, our DFT code and VASP agreed within 0.05 eV on a centre and 1 point on a share nine times in ten, but another choice of orbitals often changes a share by 10 to 60% of itself, and typically moves a centre by 0.1 eV, or by 0.3 for an early metal's d and 0.7 for a metal's p."}, "notes": ["Our DFT code projects the states on free atoms' orbitals, made orthogonal by Löwdin's method, and our own script averages over energy, so counts and shares are approximate.", "A shell's centre is the mean energy of the middle 80% of its filled states, over all its element's atoms, and its marks are the means around their 10% and 90% points. Its count includes its share of the bonds, so a formally empty shell has one too.", "Energies are from the Fermi level, and states are counted down to −12 eV, or −17 for Sn 5s, Sn 5p and Se 4p. A shell may have gaps between its marks, so its centre is a mean and needn't be a level. Weight in a distant band can pull a mark far out, and the centre too.", "Densities of states are of both spins, and are converged to about 5%, except beside narrow peaks and in dips. Those at the Fermi level are averaged over about 0.1 eV, so beside a steep edge they take in its tail.", "The rest of the states lies in shells that aren't named, such as most elements' outer s, or in no orbital, as between the atoms. Most metals' empty p shells aren't projected on, so their neighbours' counts and shares take in part of that weight.", "These states are calculated without spin–orbit coupling, which would split Se 4p and Sn 5p.", "The remaining notes are on the crystal's structure and ground state.", "Without a U, r²SCAN can turn an insulating sulfide or selenide with moments into a metal, as r²SCAN did GaV₄S₈ in our tests, though most such metals had no gap in HSE06 either.", "r²SCAN can give a metal moments that are too large, or that the real one lacks, and can choose the wrong order."], "structure": {"cell": {"a": 7.594, "b": 7.736, "c": 10.722}, "sites": [["Cu", "4e", 0, 0.25, 0.6361], ["Mn", "4c", 0.25, 0.25, 0.25], ["Sn", "4a", 0, 0, 0], ["Se", "8h", 0, 0.0165, 0.2508], ["Se", "8i", 0.2482, 0.25, 0.4929]], "relaxed_in": "r²SCAN", "starting_structure": "a calculated one from the Alexandria database"}, "values": {"filled_shells": {"Cu 3d": {"electrons_per_atom": 9.7, "centre_eV": -2.25, "lower_mark_eV": -3.7, "upper_mark_eV": -1.1}, "Mn 3d": {"electrons_per_atom": 5.3, "centre_eV": -3.51, "lower_mark_eV": -4.7, "upper_mark_eV": -1.7}, "Sn 5s": {"electrons_per_atom": 1.3, "centre_eV": -8.19, "lower_mark_eV": -14.1, "upper_mark_eV": -4.4}, "Sn 5p": {"electrons_per_atom": 2.0, "centre_eV": null, "lower_mark_eV": null, "upper_mark_eV": -2.1}, "Se 4p": {"electrons_per_atom": 4.7, "centre_eV": -3.25, "lower_mark_eV": -5.7, "upper_mark_eV": -1.0}}, "states_at_the_fermi_level_per_eV_per_atom": 0.28, "mean_states_per_eV_per_atom_in_ranges_from_the_fermi_level": {"−1.5 to 0 eV": 0.57, "−0.3 to 0 eV": 0.23, "0 to 0.3 eV": 0.36, "0 to 1.5 eV": 0.27}, "shares_at_the_fermi_level_percent": {"Se 4p": 62, "Mn 3d": 19, "Cu 3d": 10, "Sn 5s": 3, "Sn 5p": 1, "the rest": 4}, "states_at_the_fermi_level_per_eV_per_atom_of_its_element": {"Cu 3d": 0.2, "Mn 3d": 0.38, "Sn 5s": 0.069, "Sn 5p": 0.026, "Se 4p": 0.31}}, "ground_state": {"method": "r²SCAN", "program": "our DFT code", "energy_above_hull_meV_per_atom": 9, "magnetic_order": "ferromagnetic"}, "notes_on_the_results": {"notes": ["Part of Sn 5p lies far down, among the s bands, which pull its lower mark down to −13.7 eV, and can pull its centre too, which comes out at −6.10 eV, so neither is given as a value.", "Within 1.5 eV of the Fermi level the density of states, per eV and atom and averaged over about 0.1 eV, is highest (0.87) at −1.20 eV. Within 1.5 eV of the Fermi level it is lowest (0.20) at +0.70 eV."]}, "run_times": {"this_property": ["Our DFT code, r²SCAN single point with density of states (14 atoms, 6×6×6 k-mesh, 11×11×11 k-mesh for the density of states, spin-polarised): 1.9 min on 16 vCPUs (AMD EPYC)."]}}